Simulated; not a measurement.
{"formula": "Ni7(TeO3)6Cl2", "space_group": "R-3", "property": "band gap", "method": {"name": "HSE06, without phonons or spin–orbit coupling, but for the values that name the coupling", "program": "dft", "known_error": "In our tests on 44 magnetic insulators of 3d metals, HSE06 missed the measured gap, mostly an edge of absorption, by 0.7 eV on average, and was usually too wide."}, "notes": ["Whether the gap is direct is judged in the zone of the magnetic cell, which is twice as large as the crystal's primitive cell and folds its bands.", "Excitations within a partly filled d shell can absorb light far below this gap.", "That is with the moments along c, and is only an estimate, since a magnet's band edges may be other states in the two methods.", "The remaining notes are on the crystal's structure and ground state.", "r²SCAN+U can choose the wrong magnetic order, or give one to a crystal that really has none."], "structure": {"cell": {"a": 11.199, "c": 13.491}, "sites": [["Ni", "3a", 0, 0, 0], ["Ni", "18f", 0.0572, 0.1919, 0.8238], ["Te", "18f", 0.0256, 0.5651, 0.269], ["Cl", "6c", 0, 0, 0.2932], ["O", "18f", 0.0094, 0.5693, 0.408], ["O", "18f", 0.0198, 0.6139, 0.9139], ["O", "18f", 0.0488, 0.164, 0.0955]], "relaxed_in": "r²SCAN+U (U = 2.4 eV on Ni)", "starting_structure": "a measured one from the Crystallography Open Database"}, "values": {"band_gap_eV": 4.32, "gap_type": "indirect", "least_direct_gap_eV": 4.42, "band_gap_with_spin_orbit_eV": 4.3, "sizes_of_the_largest_moments_within_atomic_spheres_μB": {"Ni": 1.72}}, "ground_state": {"method": "r²SCAN+U", "program": "dft", "energy_above_hull_meV_per_atom": 0, "band_gap_eV": 3.34, "band_gap_with_spin_orbit_eV": 3.32, "magnetic_order": "antiferromagnetic"}, "notes_on_the_results": {"notes": ["The gap with spin–orbit coupling is HSE06's, less the 0.02 eV that the coupling takes from the gap in r²SCAN+U on this structure."]}, "run_times": {"this_property": ["HSE06 single point with band energies (66 atoms, 9 k-points, bands at 1 k-point, spin-polarised): 82 s on 32 vCPUs (AMD EPYC)."]}}